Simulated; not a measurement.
{"formula": "AlMo4Se8", "space_group": "F-43m", "property": "band gap", "method": {"name": "HSE06, without phonons or spin–orbit coupling", "program": "dft", "known_error": "We have no test on such magnets, and in our tests on 44 magnetic insulators of 3d metals HSE06 missed the measured gap by 0.7 eV on average."}, "notes": ["An atomic sphere holds only a third to three quarters of a 4d or 5d ion's spin.", "The remaining notes are on the crystal's structure and ground state.", "r²SCAN can choose the wrong magnetic order, or give one to a crystal that really has none."], "caution": "Some of these results are doubtful; see the notes after them.", "structure": {"cell": {"a": 10.252}, "sites": [["Al", "4a", 0, 0, 0], ["Mo", "16e", 0.4007, 0.4007, 0.4007], ["Se", "16e", 0.1353, 0.1353, 0.1353], ["Se", "16e", 0.6351, 0.6351, 0.6351]], "relaxed_in": "r²SCAN", "starting_structure": "a calculated one, made by putting other elements into a structure from the Materials Project or the Crystallography Open Database and relaxing it with the learned potential PET-OMat"}, "values": {"band_gap_eV": 0.9, "gap_type": "direct", "valence_top_at": "X", "conduction_bottom_at": "X", "least_direct_gap_eV": 0.9, "sizes_of_the_largest_moments_within_atomic_spheres_μB": {"Mo": 0.23}}, "ground_state": {"method": "r²SCAN", "program": "dft", "energy_above_hull_meV_per_atom": 8, "band_gap_eV": 0.29, "magnetic_order": "ferromagnetic", "kind_of_order_is_decided_in_this_method": false}, "notes_on_the_results": {"notes": ["Both edges belong to the minority spin.", "The conduction bands are as low at W, to within 0.01 eV.", "HSE06 can hold up moments and open a false gap in a compound of a 4d or 5d metal that is really a metal, as many ruthenates and molybdates are.", "The remaining notes are on the crystal's structure and ground state.", "The magnetic order is undecided, since the lowest states are too close to rank with confidence.", "A distortion to a lower symmetry strains the crystal by up to 0.9% and shifts atoms by up to 0.05 Å, which is averaged out in the structure that is given."]}, "run_times": {"this_property": ["HSE06 single point with band energies, 2 runs (13 atoms, 3×3×3 k-mesh, bands at 5 k-points, spin-polarised): 69 to 94 s each on 16 vCPUs.", "PBEsol+U single point, 2 runs (13 atoms, 2×2×2 k-mesh, spin-polarised): 6 s each on 4 vCPUs.", "PBEsol+U search for the lowest filling of the orbitals (13 atoms, 2×2×2 k-mesh, spin-polarised, light settings): 3.0 min on 4 vCPUs (Intel Xeon 6975P-C).", "HSE06 single point with band energies (13 atoms, 3×3×3 k-mesh, bands at 5 k-points, spin-polarised): 2.8 min on 16 vCPUs (AMD EPYC).", "Together these used 1.7 vCPU-hours."]}}